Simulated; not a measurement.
{"formula": "CuWO4", "space_group": "P-1", "property": "band gap and magnetic moments under pressure", "method": {"name": "r²SCAN, from cells of slightly less and more volume with the shape and atoms relaxed, at 0 K", "program": "dft", "known_error": "In our tests of r²SCAN on nine mostly stiff crystals without moments, the gap's dE/d ln V was on average 1.0 eV from the measured one and its dE/dP 7 meV per GPa, though a soft crystal's error per GPa can be many times that, and those tests say nothing of a magnet's slopes."}, "notes": ["The slopes leave out spin–orbit coupling, which can change them.", "The remaining notes are on the crystal's structure and ground state.", "A crystal with this formula and space group has been made, but this one began from another, predicted structure, and needn't have the same arrangement of atoms.", "r²SCAN can choose the wrong magnetic order, or give one to a crystal that really has none."], "caution": "Some of these results are doubtful; see the notes after them.", "structure": {"cell": {"a": 5.166, "b": 5.401, "c": 5.785, "alpha": 113.82, "beta": 91.98, "gamma": 97.29}, "sites": [["Cu", "2i", 0.2365, 0.0452, 0.1507], ["W", "2i", 0.2403, 0.4574, 0.8057], ["O", "2i", 0.086, 0.7248, 0.2054], ["O", "2i", 0.1637, 0.774, 0.7983], ["O", "2i", 0.3282, 0.2667, 0.5035], ["O", "2i", 0.3986, 0.3105, 0.0307]], "relaxed_in": "r²SCAN", "starting_structure": "a calculated one from the Open Quantum Materials Database"}, "values": {"gap_slope_with_pressure_meV_per_GPa": -42.8, "gap_slope_with_log_volume_eV": 3.03, "least_direct_gap_slope_with_log_volume_eV": null, "log_moment_slope_with_log_volume": 0.1, "hydrostatic_bulk_modulus_GPa": 70.8}, "measured": ["Measured: bulk modulus 139 GPa (triclinic cuproscheelite, high-pressure powder x-ray diffraction)."], "ground_state": {"method": "r²SCAN", "program": "dft", "energy_above_hull_meV_per_atom": 46, "band_gap_eV": 1.48, "band_gap_with_spin_orbit_eV": 1.47, "magnetic_order": "antiferromagnetic"}, "notes_on_the_results": {"notes": ["With 2% less and more volume (steps of 0.02 in ln V), and the shape and atoms relaxed, in the same magnetic order, the pressure changes by +1.51 and −1.32 GPa, which is a bulk modulus of 70.8 GPa. Each 1% of volume changes a by 0.49%, b by 0.33% and c by 0.29%, and the angles too.", "The r²SCAN gap changes by −64 meV when squeezed and by +58 meV when stretched, so dE/d ln V is 3.03 eV and dE/dP is −42.8 meV per GPa.", "The least direct gap changes by −53 meV when squeezed and by +31 meV when stretched. Those make no single slope. The squeezed side alone gives a dE/d ln V of 2.63 eV and the stretched side 1.56, and neither counts as a result.", "The integral of the spin density's size, which is 0.17 μB per atom, changes by −0.20% when squeezed and by +0.20% when stretched, so d ln m/d ln V is 0.10.", "The remaining notes are on the crystal's structure and ground state.", "Another structure of this formula, a measured one (COD 2101692) in space group P-1 too but with its atoms arranged differently, lies 41 meV per atom below the crystal.", "Without a U, the gap in r²SCAN of a compound with moments on an open d shell can be several times too narrow."]}, "run_times": {"this_property": ["r²SCAN relaxation in a fixed cell, 11 runs (24 atoms, 147 k-points, spin-polarised): from 48 s (4 steps) to 77 s (5 steps) on 16 vCPUs (AMD EPYC), summing to 12 min.", "r²SCAN single point with band energies, 3 runs (24 atoms, 147 k-points, bands at 62 k-points, spin-polarised): 37 to 49 s each on 16 vCPUs (AMD EPYC), summing to 2.1 min.", "Together these used 3.7 vCPU-hours."]}}